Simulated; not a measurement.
{"formula": "Ca2Ga6Al", "space_group": "P-3m1", "property": "Bader charges", "method": {"name": "r²SCAN, with Bader's analysis of the density", "program": "our DFT code", "known_error": "In our tests on over 100 crystals, our DFT code's and VASP's mean charges of an element differed by 0.01 e in the median, and by about 0.3 e at most, in perchlorates, where our DFT code's match a calculation with all the electrons."}, "notes": ["A Bader charge is not an oxidation state: in a salt it's usually smaller, and in an alloy it also counts how the atoms share the space.", "Our own script averages the atoms' charges, and gives any maximum of the density on a bond between two like atoms of a non-metal or metalloid to those atoms.", "Electrons between the atoms, as in an electride, count as an atom's unless the density has a maximum there."], "structure": {"cell": {"a": 5.881, "c": 5.866}, "sites": [["Ca", "2d", "1/3", "2/3", 0.1391], ["Ga", "6i", 0.1778, 0.8222, 0.6626], ["Al", "1a", 0, 0, 0]], "relaxed_in": "r²SCAN", "starting_structure": "a calculated one from the Alexandria database"}, "values": {"mean_charges_e": {"Ca": 1.34, "Ga": -0.61, "Al": 1.0}, "mean_basin_volumes_Å3": {"Ca": 14.2, "Ga": 22.3, "Al": 13.3}}, "ground_state": {"method": "r²SCAN", "program": "our DFT code", "energy_above_hull_meV_per_atom": 45, "magnetic_order": "none"}, "run_times": {"this_property": ["Our DFT code, r²SCAN single point with Bader charges (9 atoms, 675 k-points): 25 s on 4 vCPUs (AMD EPYC)."]}}